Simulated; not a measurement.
{"formula": "FrBi4F13", "space_group": "I-4", "property": "effective masses", "method": {"name": "r²SCAN without spin–orbit coupling or phonons, as the bare bands' conductivity masses, averaged over each edge's carriers at 300 K", "program": "The DFT code and BoltzTraP2 26.3.1"}, "notes": ["A carrier's mass is the harmonic mean over directions.", "The distance to the next band is the least at one k-point, among the states within 0.1 eV of the edge.", "Spin–orbit coupling on its heavy atoms can change the masses markedly.", "Coordinates of k are in the reciprocal axes of the conventional cell.", "The remaining notes are on the crystal's structure and ground state.", "Nearly all the compounds of Fr from which the hull is built are copies of like elements' compounds, so a missing competing phase is likelier than usual.", "Without spin–orbit coupling, the gap in r²SCAN of a compound of Pb, Bi or Po can be far wider than the real one, as it is in PbTe and Bi₂Te₃.", "With spin–orbit coupling a gap in r²SCAN is usually too narrow, so it needn't be nearer the real one than the gap without."], "caution": "Some of these results are doubtful; see the notes after them.", "structure": {"cell": {"a": 9.354, "c": 6.636}, "sites": [["Fr", "2a", 0, 0, 0], ["Bi", "8g", 0.0393, 0.3062, 0.4996], ["F", "2c", 0, 0.5, 0.25], ["F", "8g", 0.0575, 0.3604, 0.893], ["F", "8g", 0.0961, 0.8527, 0.6409], ["F", "8g", 0.1171, 0.749, 0.276]], "relaxed_in": "r²SCAN", "starting_structure": "a guess, made by putting other elements into another crystal's structure, with its cell estimated from like compounds, by learned potentials and a fit to DFT's volumes"}, "values": {"electron_mass_mₑ": 2.0, "electron_masses_by_direction_mₑ": {"in the ab plane": 4.1, "along c": 0.99}, "electron_density_of_states_mass_mₑ": 3.8, "effective_density_of_conduction_states_at_300_K_per_cm3": 1.9e+20, "conduction_bottom_at": "near k = (0, 0, 0.58)", "distance_to_the_next_conduction_band_eV": 0.35, "hole_mass_mₑ": 6.7, "hole_masses_by_direction_mₑ": {"in the ab plane": 9.6, "along c": 4.1}, "hole_density_of_states_mass_mₑ": 9.6, "effective_density_of_valence_states_at_300_K_per_cm3": 7.5e+20, "valence_top_at": "Γ", "distance_to_the_next_valence_band_eV": 0.13}, "ground_state": {"method": "r²SCAN", "program": "dft", "energy_above_hull_meV_per_atom": 15, "magnetic_order": "none"}, "notes_on_the_results": {"notes": ["With spin–orbit coupling the valence top is at a point near k = (0.21, 0.25, 0), so the holes' masses may differ from these."], "on_the_method": {"known_error": "We have no test on bands as narrow as its holes', whose masses depend strongly on the functional, and whose real carriers often hop as small polarons."}}, "run_times": {"this_property": ["r²SCAN single point with band energies, 5 runs (18 atoms, 32 k-points): from 24 s (bands at 42 k-points) to 1.9 min (bands at 320 k-points) on 16 vCPUs (Intel Xeon), summing to 7.2 min.", "r²SCAN single point with band energies (18 atoms, 32 k-points, bands at 1 k-point): 25 s on 4 vCPUs (Intel Xeon).", "BoltzTraP2, band interpolation and Boltzmann transport (18 atoms, 6 bands, 541 irreducible k-points): 6 s on 4 vCPUs (AMD EPYC).", "Together these used 1.9 vCPU-hours."]}}